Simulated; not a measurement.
{"formula": "Ta2Cr2C3", "space_group": "C2/m", "property": "vacancy", "of": {"defect": "Cr vacancy", "charge": 0}, "method": {"name": "r²SCAN supercell, relaxed in a fixed cell", "program": "dft", "known_error": "In 25 pure metals the vacancy's energy was 0.3 eV from the measured one on average and up to 1.1 eV off; no alloy or metallic compound was checked, and of magnetic compounds only two oxides, whose O vacancies were 0.3 and 0.9 eV too high."}, "notes": ["It is in an antiferromagnetic supercell of 70 atoms that repeats every 9.8 Å.", "In the compound the chemical potential of Cr is at most its element's, and wherever it is lower, the vacancy costs less by as much.", "The values leave out spin–orbit coupling.", "The remaining notes are on the crystal's structure and ground state.", "r²SCAN can give a metal moments that are too large, or that the real one lacks, and can choose the wrong order."], "structure": {"cell": {"a": 10.331, "b": 3.061, "c": 5.143, "beta": 107.78}, "sites": [["Ta", "4i", 0.3868, 0, 0.1512], ["Cr", "4i", 0.1531, 0, 0.3461], ["C", "2a", 0, 0, 0], ["C", "4i", 0.2439, 0, 0.7455]], "relaxed_in": "r²SCAN", "starting_structure": "a calculated one from the Alexandria database"}, "values": {"formation_energy_with_its_atom_put_in_its_element_eV": 2.65, "the_same_with_no_atom_moved_eV": 3.06, "element_as": "antiferromagnetic bcc Cr (space group Im-3m)", "change_of_net_moment_muB": 1.0}, "ground_state": {"method": "r²SCAN", "program": "dft", "energy_above_hull_meV_per_atom": 0, "magnetic_order": "antiferromagnetic"}, "notes_on_the_results": {"notes": ["Relaxing moves the nearest atoms: 4 C by 0.02 Å outwards on average.", "A learned potential (PET-OMat) gave DFT its first guess, and found no other low minimum by pushing the atoms around this vacancy."]}, "run_times": {"this_property": ["The learned potential PET-OMat, relaxations of a supercell with a vacancy (69 atoms, 1 defect position): 20 s on 16 vCPUs (AMD EPYC).", "r²SCAN relaxation in a fixed cell, 2 runs (3×3×3 k-mesh, spin-polarised): 2.5 min (69 atoms, 5 steps) and 2.6 min (70 atoms, 4 steps) on 16 vCPUs (Intel Xeon).", "r²SCAN single point, 4 runs (spin-polarised): from 9 s (14 atoms, 135 k-points) to 12 min (69 atoms, 192 k-points) on 16 vCPUs (Intel Xeon), summing to 17 min.", "Together these used 6.0 vCPU-hours.", "Its runs, timed or not, include those on the perfect crystal, but not any shared ones behind its element's energy."]}}